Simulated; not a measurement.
{"formula": "Zr3TiN4", "space_group": "R-3m", "property": "shifts of the vibrations at Γ with pressure", "method": {"name": "harmonic modes at Γ, from force constants by perturbation theory in r²SCAN, in cells with 2% less and more volume, with the shape and atoms relaxed", "program": "The DFT code, with our own scripts for the modes and their slopes", "known_error": "In our only test on a metal, Sb, the slope was nearly twice the measured one, while in 14 insulators without moments, half of 62 measured slopes, all under 10 cm⁻¹ per GPa, were met within 0.4."}, "notes": ["A Grüneisen parameter is −d ln ν/d ln V, and a slope is that times the frequency over the bulk modulus, both at zero pressure and 0 K.", "In our tests, two codes' Grüneisen parameters differed by up to 0.15 for lines above 170 cm⁻¹, and mostly by up to 0.4 for those from 90 to 150, and none under 90 was compared. For a line near 90 cm⁻¹ that pressure softens fast, they were −5.9 and −4.4.", "In our tests on 20 non-magnetic metals in r²SCAN, 1.5 times the k-points along each axis changed the highest line's Grüneisen parameter by 3% or less in 18, and by 10 and 14% in the other two.", "The k-points can move a metal's low modes far: in our tests a denser mesh raised one by half in one metal, and made a large imaginary one real in another."], "caution": "Some of these results are doubtful; see the notes after them.", "values": {"highest_mode_slope_cm-1_per_GPa": 3.4, "highest_mode_gruneisen_parameter": 1.71, "least_gruneisen_parameter_of_modes_from_50_cm-1": 1.45, "modes": [{"frequency_cm-1": 127, "symmetry": "Eg", "allowed_in": "Raman", "gruneisen_parameter": 2.2, "slope_cm-1_per_GPa": 1.1, "kinetic_energy_and_motion": "Zr 94%"}, {"frequency_cm-1": 142, "symmetry": "Eu", "allowed_in": "infrared", "gruneisen_parameter": 2.1, "slope_cm-1_per_GPa": 1.1, "kinetic_energy_and_motion": "Zr 80%"}, {"frequency_cm-1": 167, "symmetry": "Eu", "allowed_in": "infrared", "gruneisen_parameter": 2.9, "slope_cm-1_per_GPa": 1.8, "kinetic_energy_and_motion": "Ti 65%, Zr 34%"}, {"frequency_cm-1": 196, "symmetry": "A2u", "allowed_in": "infrared", "gruneisen_parameter": 2.27, "slope_cm-1_per_GPa": 1.7, "kinetic_energy_and_motion": "Zr 88%"}, {"frequency_cm-1": 205, "symmetry": "A1g", "allowed_in": "Raman", "gruneisen_parameter": 1.45, "slope_cm-1_per_GPa": 1.1, "kinetic_energy_and_motion": "Zr 96%"}, {"frequency_cm-1": 244, "symmetry": "A2u", "allowed_in": "infrared", "gruneisen_parameter": 1.82, "slope_cm-1_per_GPa": 1.7, "kinetic_energy_and_motion": "Ti 74%, Zr 24%"}, {"frequency_cm-1": 456, "symmetry": "A2u", "allowed_in": "infrared", "gruneisen_parameter": 1.89, "slope_cm-1_per_GPa": 3.2, "kinetic_energy_and_motion": "N 92%"}, {"frequency_cm-1": 483, "symmetry": "Eu", "allowed_in": "infrared", "gruneisen_parameter": 2.01, "slope_cm-1_per_GPa": 3.7, "kinetic_energy_and_motion": "N 86%; stretches Zr–N and Ti–N"}, {"frequency_cm-1": 484, "symmetry": "A1g", "allowed_in": "Raman", "gruneisen_parameter": 1.84, "slope_cm-1_per_GPa": 3.4, "kinetic_energy_and_motion": "N 98%; stretches Zr–N"}, {"frequency_cm-1": 492, "symmetry": "Eg", "allowed_in": "Raman", "gruneisen_parameter": 1.92, "slope_cm-1_per_GPa": 3.6, "kinetic_energy_and_motion": "N 97%"}, {"frequency_cm-1": 505, "symmetry": "A2u", "allowed_in": "infrared", "gruneisen_parameter": 1.89, "slope_cm-1_per_GPa": 3.6, "kinetic_energy_and_motion": "N 90%; stretches Zr–N"}, {"frequency_cm-1": 510, "symmetry": "Eg", "allowed_in": "Raman", "gruneisen_parameter": 1.72, "slope_cm-1_per_GPa": 3.3, "kinetic_energy_and_motion": "N 97%; stretches Zr–N"}, {"frequency_cm-1": 513, "symmetry": "Eu", "allowed_in": "infrared", "gruneisen_parameter": 1.76, "slope_cm-1_per_GPa": 3.4, "kinetic_energy_and_motion": "N 93%; stretches Zr–N"}, {"frequency_cm-1": 527, "symmetry": "A1g", "allowed_in": "Raman", "gruneisen_parameter": 1.71, "slope_cm-1_per_GPa": 3.4, "kinetic_energy_and_motion": "N 98%"}], "bulk_modulus_GPa": 265, "percent_change_of_axes_for_1_percent_of_volume": {"a": 0.34, "c": 0.32}}, "structure": {"cell": {"a": 3.188, "c": 31.149}, "sites": [["Zr", "3a", 0, 0, 0], ["Zr", "6c", 0, 0, 0.2471], ["Ti", "3b", 0, 0, 0.5], ["N", "6c", 0, 0, 0.1288], ["N", "6c", 0, 0, 0.3766]], "relaxed_in": "r²SCAN", "starting_structure": "a calculated one from the Alexandria database"}, "ground_state": {"method": "r²SCAN", "program": "dft", "energy_above_hull_meV_per_atom": 48, "magnetic_order": "none"}, "notes_on_the_results": {"notes": ["If it's really a metal, free electrons largely hide the infrared lines.", "A separate calculation of its harmonic spectrum, by frozen waves, found no imaginary mode at its own wavevectors."]}, "run_times": {"this_property": ["r²SCAN relaxation in a fixed cell, 5 runs (8 atoms, 1,024 k-points, 3 steps): 8 to 11 s each on 16 vCPUs (AMD EPYC), summing to 47 s.", "r²SCAN DFPT Γ-point phonons with their ground state, 3 runs (8 atoms, 1,024 k-points): 11 min each on 16 vCPUs (AMD EPYC), summing to 33 min.", "Together these used 9.0 vCPU-hours."]}}